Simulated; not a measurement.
{"formula": "Mg14ZnMnO16", "space_group": "P4/mmm", "property": "magnetic ground state among collinear orders", "method": {"name": "r²SCAN+U (U = 1.7 eV on Mn)", "program": "dft", "known_error": "On oxides and halides with a U in our tests, it told rightly whether a magnet has a net moment or is an antiferromagnet in 158 of 184, missed measured ordered moments by 0.3 μB on average, and gave an order to 10 of 11 that really have none. Its competing phases and elements may have used any of our builds. Put on one zero, their energies agreed within 0.13 meV per atom in nine of ten, but about one magnetic run in fifty ended in another state."}, "notes": ["The moments are spins alone, and a site's is that within a sphere whose radius is about 0.4 of its atom's shortest bond.", "A label such as O6 counts that element's sites, in the structure's order.", "In our tests on oxides of divalent Mn or Ni, the gap in r²SCAN with a U was mostly too narrow, by up to 1.8 eV."], "caution": "Some of these results are doubtful; see the notes after them.", "values": {"magnetic_order": "antiferromagnetic", "kind_of_order_is_decided_in_this_method": true, "net_moment_μB_per_formula_unit": 0.0, "site_moments_μB": {"Mn": [4.15, -4.15], "O6": [0.04, -0.04]}, "list_of_orders": [{"order": "the ground state's order (spins opposed in all of the Mn–Mn pairs at 4.23 Å and half at 8.46 Å)", "energy_meV_per_magnetic_atom": -27}, {"order": "spins opposed in all of the Mn–Mn pairs at 4.23 Å and none at 8.46 Å", "energy_meV_per_magnetic_atom": -27}, {"order": "spins opposed in all of the Mn–Mn pairs at 4.23 Å and all at 8.46 Å", "energy_meV_per_magnetic_atom": -27}, {"order": "spins opposed in none of the Mn–Mn pairs at 4.23 Å and half at 8.46 Å", "energy_meV_per_magnetic_atom": 0.0}, {"order": "parallel spins", "energy_meV_per_magnetic_atom": 0}]}, "structure": {"cell": {"a": 8.456, "c": 4.228}, "sites": [["Mg", "2e", 0, 0.5, 0.5], ["Mg", "4k", 0.2488, 0.2488, 0.5], ["Mg", "4l", 0.2497, 0, 0], ["Mg", "4n", 0.2477, 0.5, 0], ["Zn", "1b", 0, 0, 0.5], ["Mn", "1d", 0.5, 0.5, 0.5], ["O", "1a", 0, 0, 0], ["O", "1c", 0.5, 0.5, 0], ["O", "2f", 0, 0.5, 0], ["O", "4j", 0.2499, 0.2499, 0], ["O", "4m", 0.2519, 0, 0.5], ["O", "4o", 0.2427, 0.5, 0.5]], "relaxed_in": "r²SCAN+U (U = 1.7 eV on Mn)", "starting_structure": "a calculated one from the Materials Project"}, "ground_state": {"method": "r²SCAN+U", "program": "dft", "energy_above_hull_meV_per_atom": 13}, "notes_on_the_results": {"notes": ["By their coarse meshes of k-points, the list's energies can be several meV off.", "Spins are opposed in all of the Mn–Mn pairs at 4.23 Å. The spins form alternating (101) layers, 3.8 Å apart. The pairs that O bridges at over 140° are Mn–O–Mn at 4.23 Å (180°), all opposed.", "This is the lowest state found from six collinear starts. The list's distances and energies, per Mn, are from rougher runs with fewer k-points, on the structure relaxed from parallel spins. With the full k-points, and relaxed only where that promised a gain, this state lies 27 meV per Mn below parallel spins. Relaxing this order promised next to no gain, so its structure is the one to which the parallel start relaxed. The list leaves out further states, from 0.0 up."]}}